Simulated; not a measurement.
{"formula": "Zr3Fe3GaGe2", "space_group": "P-62m", "property": "magnetic ground state among collinear orders", "method": {"name": "r²SCAN", "program": "dft", "known_error": "On metals of V to Ni other than oxides and halides in our tests, it told rightly whether a magnet has a net moment or is an antiferromagnet in 82 of 96, made strong magnets' net moments 14% too large on average, and gave moments to 13 of 22 that have no magnetic order. Its competing phases and elements may have used any of our builds. Put on one zero, their energies agreed within 0.13 meV per atom in nine of ten, but about one magnetic run in fifty ended in another state."}, "notes": ["The moments are spins alone, and a site's is that within a sphere whose radius is about 0.4 of its atom's shortest bond.", "r²SCAN puts the magnetic metals Cr, Fe and Co too low in energy beside many of their compounds, so one that has been made can seem unstable, most of all where that element is among its competing phases.", "Plain r²SCAN's moments in the antiferromagnetic metals that we tested were about right where the measured ones are large, but 1 to 2 μB too high where those are about 2 μB or less. Plain r²SCAN also gives moments, small or large, to many metals that have no magnetic order."], "caution": "Some of these results are doubtful; see the notes after them.", "values": {"magnetic_order": "antiferromagnetic", "kind_of_order_is_decided_in_this_method": true, "net_moment_μB_per_formula_unit": 0.0, "site_moments_μB": {"Zr": [0.16, -0.16, 0.03, -0.03], "Fe": [2.8, -2.8, 2.72, -2.72], "Ga": [0.06, -0.06]}, "list_of_orders": [{"order": "the ground state's order (spins opposed in none of the Fe–Fe pairs at 2.80 Å, none at 3.83 Å and 2/3 at 4.47 Å)", "energy_meV_per_magnetic_atom": -18.4}, {"order": "spins opposed in none of the Fe–Fe pairs at 2.80 Å, all at 3.83 Å and none at 4.47 Å", "energy_meV_per_magnetic_atom": -16.0}, {"order": "spins opposed in 2/3 of the Fe–Fe pairs at 2.80 Å, none at 3.83 Å and 1/3 at 4.47 Å", "energy_meV_per_magnetic_atom": -2.2}, {"order": "parallel spins", "energy_meV_per_magnetic_atom": 0}]}, "structure": {"cell": {"a": 6.752, "c": 3.732}, "sites": [["Zr", "3f", 0.4112, 0, 0], ["Fe", "3g", 0.7544, 0, 0.5], ["Ga", "1a", 0, 0, 0], ["Ge", "2d", "1/3", "2/3", 0.5]], "relaxed_in": "r²SCAN", "starting_structure": "a calculated one, made by putting other elements into a structure from the Materials Project or the Crystallography Open Database and relaxing it with the learned potential PET-OMat"}, "ground_state": {"method": "r²SCAN", "program": "dft", "energy_above_hull_meV_per_atom": 51}, "notes_on_the_results": {"notes": ["By their coarse meshes of k-points, the list's energies can be several meV off.", "Spins are parallel out to 3.73 Å, and opposed in 2/3 of the Fe–Fe pairs at 4.50 Å and in none at 4.71 Å. The spins form (100) layers 1.4 to 3.0 Å apart, three up and three down.", "This is the lowest state found from ten collinear starts. The list's distances and energies, per Fe, are from rougher runs with fewer k-points, on the structure relaxed from parallel spins. With the two compared states relaxed and with the full k-points, this state lies 31 meV per Fe below parallel spins. The list leaves out further states, from +7.1 up.", "By our own fit to the orders' energies, the couplings compete. So a non-collinear order, which this search leaves out, may be lower.", "In its magnetic order, a distortion shifts atoms by up to 0.04 Å, which is averaged out in the structure that is given."]}}